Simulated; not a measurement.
{"step": "Cu(cyclo[CH2CH2CHCHCH2CHCHCH])* → Cu* + cyclo[CH2CH2CHCHCH2CHCHCH]*", "face": "θ-CuAl₂(001)", "about": "Part of a network of reactions for the thermal atomic layer deposition of CuAl2 on itself. The slab was cut from the crystal at rev-vdW-DF2's lattice (a = 6.044, c = 4.870 Å), and is 7.1 Å thick, with its lowest 55% of atoms held and Al outermost. In rev-vdW-DF2 it had the lowest surface energy of 29 endings of 9 low-index faces that aren't polar, each in its smallest cell, at chemical potentials midway between those of the film's equilibria with its two neighbouring solids. In rev-vdW-DF2's tests of this slab with Cl, CO and an adatom, a finer k-mesh than the energies' moved an energy of adsorption by up to 0.07 eV (5.8%), a wider cell (where the site was the same) by 0.02 eV (1.8%), and more held layers by 0.10 eV (8.0%), where the percentages are of those energies' mean size. The film is taken to be this form of the crystal, though it may grow in another, or be amorphous.", "method": "Plane-wave PAW DFT in our DFT code. rev-vdW-DF2 made the structures and vibrations, from starts that learned potentials proposed, and r²SCAN+rVV10, optB88-vdW and RPBE are single points on those structures. optB88-vdW is close kin to rev-vdW-DF2, so their agreement shows little, and RPBE has no dispersion, so it binds large fragments too weakly. A star marks what is adsorbed. Each fragment is alone in its cell on a clean face, where a film that grows is crowded and rough. Energies are electronic, with no zero-point energy unless they say so. The slab is Al64Cu24, with its lowest 48 atoms held, in a cell of 1.46 nm² by 25 Å, with a dipole correction. Its k-mesh is 3×3 for structures and 3×3 for energies, which are extrapolated from a Gaussian smearing of 0.2 eV. Each energy had a search for lower electronic states. rev-vdW-DF2's also tested for a magnet, and the other methods have spin only where it found one. Wavenumbers are with the slab held still, so by the reduced mass the stretch of a bond to one of its atoms is too low, by up to about half where that atom is much the lighter. Reactants and products are each at their lowest found, and apart, from runs that aren't among those timed here. Atoms count as bonded within 1.22 times the sum of their covalent radii plus 0.1 Å, and hollows of different stacking aren't told apart.", "search": "The learned potential PET-MAD began 32 scans, and refined the lowest, which it also tried at 24 other places. Another learned potential climbed from 32 copies of the lowest tops. DFT tried 2 of the lowest paths, and a lower one may exist. Moves between sites and conformers are taken to be faster than the step. One calculator jumped between all these structures, which is the likely cause of any warning on its trajectory's energy.", "known_errors": ["Against 15 barriers of small molecules on Ru, Rh, Ir and NiAl, derived from measurements (three are those of functionals that match molecular beams, one of them RPBE), the mean absolute error was 0.41 eV (46% of the mean size) in rev-vdW-DF2, 0.50 (55%) in r²SCAN+rVV10, 0.35 (39%) in optB88-vdW and 0.16 (18%) in RPBE. On average rev-vdW-DF2 put the 7 from the gas 0.56 eV (77%) too low, the 5 splittings on the surface 0.29 eV (31%) too low and the 3 recombinations 0.28 eV (22%) too high. In rev-vdW-DF2, 29 differences between them of over 0.2 eV (0.87 on average) were 58% off, and 86% had the right sign. So rev-vdW-DF2 missed our pass mark (0.2 eV and 25%, with differences under 50% off and 85% right in sign). RPBE met it. Trends between faces are barely tested. No measured case had a halogen, a precursor or a large ligand, or was on Mo or a silicide.", "In all 26 whole reactions that were checked against tabulated enthalpies (of metal halides, carbonyls and RuO₄), all four methods put the way from the gaseous precursor to the film too far uphill, by a mean 1.6 to 1.9 eV a molecule (47% to 57% of the mean size). Their spread doesn't show this error, and how it's shared among the steps is unknown.", "A random 162 steps were searched again on PET-MAD alone, about three times as hard and from another seed. In rev-vdW-DF2 its top was over 0.1 eV lower (about 14% of a typical barrier) in 24, and that much higher in 11. Only 10 of the lower ones were converged saddles that lead to the products, and those were at most 0.5 eV lower.", "As a test of the program alone, VASP made r²SCAN+rVV10 single points on the same structures for 1099 steps of smaller fragments without spin. Its barriers differed from our DFT code's by a mean 0.004 eV (0.6% of their mean size), and by at most 0.03."], "outcome": "The top is a saddle that was converged on DFT's forces, with a negative curvature along its mode. DFT relaxations from its two sides gave the structures before and after it. Those could stop at 0.05 eV/Å, so either may be a shelf and no true minimum.", "top_above_the_reactants_eV": {"rev-vdW-DF2": 0.53, "r²SCAN+rVV10": 0.58, "optB88-vdW": 0.43, "RPBE": 0.49, "range": "0.15 eV, 30% of their mean size (0.15 eV without RPBE)"}, "reaction_energy_eV": {"rev-vdW-DF2": 0.14, "r²SCAN+rVV10": 0.27, "optB88-vdW": 0.08, "RPBE": 0.18, "range": "0.19 eV, 113% of their mean size (0.19 eV without RPBE)", "signs": "agree"}, "rates": {"about": "By transition-state theory, at kT/h over the highest in free energy of the top and the two sides, with no tunnelling, diffusion or count of equivalent paths. Where two fragments meet, a constant is per site, and is to be multiplied by both coverages. The adsorbate's atoms vibrate harmonically on a rigid slab, with imaginary modes and those under 50 cm⁻¹ raised to that, which understates the entropy of what is loosely bound.", "°C": [200, 300, 400], "forward": {"rev-vdW-DF2_zero_point_change_to_the_top_eV": -0.01, "rev-vdW-DF2_prefactor_over_the_top_at_300_°C_per_s": "7.6e+12", "log10_rate_constant_per_s": {"rev-vdW-DF2": [7.4, 8.4, 9.0], "r²SCAN+rVV10": [6.8, 7.9, 8.7], "optB88-vdW": [8.4, 9.2, 9.8], "RPBE": [7.7, 8.7, 9.3], "range": [1.6, 1.3, 1.1], "range_without_RPBE": [1.6, 1.3, 1.1]}}, "backward": {"rev-vdW-DF2_zero_point_change_to_the_top_eV": -0.03, "rev-vdW-DF2_prefactor_over_the_top_at_300_°C_per_s": "5.7e+12", "log10_rate_constant_per_s": {"rev-vdW-DF2": [8.9, 9.6, 10.1], "r²SCAN+rVV10": [9.8, 10.3, 10.7], "optB88-vdW": [9.4, 10.0, 10.4], "RPBE": [9.7, 10.3, 10.7], "range": [0.9, 0.7, 0.6], "range_without_RPBE": [0.9, 0.7, 0.6]}}}, "in_rev-vdW-DF2": {"apart": {"Cu(cyclo[CH2CH2CHCHCH2CHCHCH])*": "Cu to 4 Al and 1 Cu; C to 1 Al (×3)", "Cu*": "Cu to 4 Al and 2 Cu", "cyclo[CH2CH2CHCHCH2CHCHCH]*": "C to 1 Al (×4)"}, "along_the_path": {"before": {"eV_against_the_top_on_the_structures_mesh": -0.55, "parting_Cu1–C11_Å": 2.11, "bonded": "Cu to 4 Al and 1 Cu; C to 1 Al (×3)"}, "top": {"eV_against_the_top_on_the_structures_mesh": 0.0, "parting_Cu1–C11_Å": 2.56, "bonded": "Cu to 4 Al and 1 Cu; C to 1 Al (×3)"}, "after": {"eV_against_the_top_on_the_structures_mesh": -0.17, "parting_Cu1–C11_Å": 3.34, "bonded": "Cu to 5 Al and 2 Cu; C to 1 Al (×3)"}}, "at_the_top": {"bonds_to_the_slab_Å": {"Cu1–Al(s)": [2.4, 2.42, 2.62, 2.71], "Cu1–Cu(s)": [2.46], "C2–Al(s)": [2.07], "C4–Al(s)": [2.02], "C19–Al(s)": [2.02]}, "own_bonds_Å": {"C2–C4": 1.54, "C4–C6": 1.56, "C6–C9": 1.51, "C9–C11": 1.36, "C11–C13": 1.5, "C13–C16": 1.54, "C2–C19": 1.54, "C16–C19": 1.55}, "bader_charge_e": -2.69, "bader_charges_e": {"Cu1": -0.72, "C2": -0.59, "C4": -0.59, "C6": 0.04, "C9": -0.05, "C11": -0.1, "C13": 0.04, "C16": 0.05, "C19": -0.6}, "work_function_eV": {"clean": 4.06, "with_it": 3.85}, "d_band_centre_of_the_bonded_atoms_when_clean_eV": -3.8, "largest_move_of_a_slab_atom_Å": 1.08, "wavenumbers_cm-1": "19 69 85 125 132 156 175 190 225 267 302 310 362 400 451 516 553 608 670 706 767 795 821 842 908 938 950 955 982 998 1029 1049 1062 1094 1165 1189 1197 1225 1246 1253 1268 1302 1312 1344 1378 1406 1421 1448 1598 2762 2776 2873 2886 2902 2909 2920 2947 2956 2972 3012", "structure_Å": "Cu1 0.00 0.00 0.84; C2 1.37 -4.21 1.88; H3 1.53 -5.02 2.64; C4 2.44 -3.12 2.08; H5 3.39 -3.65 2.26; C6 2.28 -2.16 3.29; H7 1.96 -2.73 4.18; H8 3.29 -1.78 3.52; C9 1.40 -0.94 3.14; H10 1.94 0.00 2.99; C11 0.05 -0.83 3.26; H12 -0.36 0.19 3.26; C13 -0.94 -1.90 3.63; H14 -1.89 -1.68 3.10; H15 -1.19 -1.76 4.70; C16 -0.58 -3.37 3.40; H17 -1.50 -3.95 3.63; H18 0.16 -3.70 4.14; C19 -0.10 -3.78 1.98; H20 -0.70 -4.68 1.71; Cu(s) 0.96 -1.29 -1.03; Al(s) 2.18 0.66 0.09; Al(s) -2.28 -0.42 0.15; Al(s) 0.09 2.49 0.02; Al(s) -0.61 -2.60 0.43; Al(s) 1.78 -5.17 0.09; Al(s) 2.87 -2.23 0.32"}}, "doubts": ["Some of these results are doubtful; see the notes after them."], "notes_on_the_results": {"doubts": ["Cu* moves distant atoms of the slab by up to 0.63 Å, so its energy may include a change of the face itself.", "On a rigid slab the saddle has no imaginary mode, so its lowest one is left out of the rates.", "The top moves an atom of the slab by 1.08 Å, so it doesn't simply lie on the face as that was cut."]}, "run_times": ["a search for a fragment's poses with the learned potential PET-MAD (108 atoms): 1,278 s on 16 vCPUs (Intel Xeon).", "a search for a step's saddles with the learned potential PET-MAD (108 atoms): 610 s on 16 vCPUs (Intel Xeon).", "rev-vdW-DF2 search for a saddle and its ends in our DFT code, with the learned potential PET-MAD choosing the steps (108 atoms): 533 s on 32 vCPUs (AMD EPYC).", "rev-vdW-DF2 relaxation of a slab in our DFT code (88 atoms): 45 s on 16 vCPUs (AMD EPYC).", "rev-vdW-DF2 single point on a slab in our DFT code, with a search for lower electronic states, 3 runs (88 to 108 atoms): 29 to 243 s each on 16 vCPUs (AMD EPYC).", "r²SCAN+rVV10 single point on a slab in our DFT code, with a search for lower electronic states, 2 runs (88 to 108 atoms): 112 to 250 s each on 16 vCPUs (AMD EPYC, Intel Xeon).", "optB88-vdW single point on a slab in our DFT code, with a search for lower electronic states, 2 runs (88 to 108 atoms): 32 to 54 s each on 16 vCPUs (AMD EPYC).", "RPBE single point on a slab in our DFT code, with a search for lower electronic states, 2 runs (88 to 108 atoms): 34 to 108 s each on 16 vCPUs (AMD EPYC, Intel Xeon).", "searches for saddles and their ends with a learned potential, and not DFT (108 atoms): 32 s on one shared H100.", "rev-vdW-DF2 force constants of an adsorbate by finite differences in our DFT code, 4 runs (108 atoms): 650 to 1,135 s each on 16 vCPUs (AMD EPYC, Intel Xeon)."]}